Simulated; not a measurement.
{"material": "amorphous Ga₁₂Ge₆Te₈₂", "family": "selector and phase-change alloys", "design": {"base": "Te", "second": "Ge", "second_percent": 6, "third": "Ga", "third_percent": 12, "fourth": null, "fourth_percent": 0}, "nominal_atomic_percent": {"Ga": 12.0, "Ge": 6.0, "Te": 82.0}, "method": "One cell of this glass, which learned potentials quenched from the melt and DFT then relaxed. One cell's values scatter about the glass's. The melts were cooled under a load, which was chosen to bring six trial glasses near their measured densities. So fast a quench leaves more disorder than a real glass has, and the composition may really crystallise or unmix. VASP then calculated the cells in r²SCAN+rVV10 at one k-point, without spin. A cell counts as relaxed if no force is over 0.15 eV/Å. A learned potential proposes how the ions follow a strain or a field, and directions in which it slides are pinned. That can leave one cell's modulus a fifth too high. The moduli are Voigt's averages, an upper bound. Neighbours are counted within 0.4 Å of the sum of their covalent radii but not across four-membered rings, and their means are over the atoms. The mean bond length averages each kind of bond's median. The formation energy is from the elements' crystals and molecules, whose runs had their own cutoff and k-meshes, with no correction. The electrons' responses are plain r²SCAN's. The spectrum is of independent electrons on a finer mesh, with the empty bands raised by HSE06's shift. Tauc's line is fitted where α is 100,000 to 400,000 per cm. The index is at 1550 nm, from that spectrum alone. The index leaves out the defects' absorption, below the Tauc gap or under 0.25 eV in r²SCAN. A nearly gapless cell's index can be a fifth from the others'.", "check_against_measurements": {"summary": "Against measurements on chalcogenide films and glasses, this method's mean error, and its root-mean-square error in a change, were: density 3% low and 4% (32 cases, and 1 with no value); Young's modulus 14% low and 20% (32 cases); index 7% high and 11% (18 cases); dielectric constant κ 4% high and 24% (8 cases, and 2 with no value); Tauc gap 22% low and 29% (27 cases). Over amorphous materials of all sorts, they were 1% high and 2% for 50 bond lengths, and 1% high and 13% for 53 coordination numbers. Between like materials the Tauc gap did no better than predicting no change. There were too few cases to judge dielectric constant κ. No formation energy or thermal conductivity was compared.", "properties": {"density": {"bar": "met", "least_change_taken_as_resolved": "10%"}, "Young's modulus": {"bar": "missed, with an error in a change of 20%, against a bar of 13% and 44% for predicting no change", "least_change_taken_as_resolved": "22%"}, "refractive index": {"bar": "missed, with an error in a change of 11%, against a bar of 3.5% and 22% for predicting no change", "least_change_taken_as_resolved": "13%"}, "mean bond length": {"bar": "missed, with an error in a change of 2.7% among films, against a bar of 2% and 22% for predicting no change", "least_change_taken_as_resolved": "4%"}, "mean coordination number": {"bar": "missed, with an error in a change of 13% (15% among films), against a bar of 10% and 69% for predicting no change", "least_change_taken_as_resolved": "17%"}}, "failed": {"Tauc gap, between like materials": "an error in a change of 29%, against a bar of 9% and 24% for predicting no change"}}, "atoms_in_the_cell": {"Ga": 12, "Ge": 6, "Te": 82}, "density_g_per_cm3": 5.428, "youngs_modulus_gpa": 16.949, "mean_coordination": 2.56, "mean_bond_length_angstrom": 2.716, "formation_energy_ev_per_atom": -0.031, "bulk_modulus_gpa": 14.624, "shear_modulus_gpa": 6.485, "failures": [], "structure_from_the_learned_potential": {"cubic_cell_side_angstrom": 15.087, "positions_angstrom": {"Ga": [[13.196, 7.783, 2.944], [1.706, 9.53, 2.422], [9.318, 2.875, 4.982], [14.194, 11.634, 3.292], [1.915, 12.717, 12.354], [9.307, 9.162, 2.448], [14.861, 0.361, 3.856], [13.669, 9.305, 6.45], [5.92, 13.096, 13.803], [7.78, 0.895, 0.682], [13.778, 14.24, 13.659], [4.988, 13.825, 2.187]], "Ge": [[10.454, 12.479, 12.727], [5.479, 5.479, 11.996], [14.522, 2.292, 11.53], [2.445, 6.363, 0.615], [7.602, 14.479, 4.693], [6.154, 2.169, 10.374]], "Te": [[3.831, 10.086, 8.641], [1.594, 11.517, 4.198], [8.859, 5.475, 4.673], [3.219, 12.706, 7.876], [13.444, 13.309, 6.948], [13.375, 13.934, 2.412], [7.017, 1.821, 5.358], [11.924, 4.487, 3.686], [5.207, 13.415, 4.727], [14.392, 3.086, 3.439], [7.098, 11.552, 7.559], [2.98, 6.907, 9.396], [14.542, 6.942, 12.944], [8.321, 1.805, 8.956], [11.25, 14.354, 14.296], [4.606, 3.421, 8.702], [14.719, 7.378, 5.06], [11.04, 8.504, 4.317], [11.272, 4.127, 10.877], [8.558, 6.842, 1.552], [0.343, 11.042, 7.454], [5.568, 14.22, 8.125], [5.881, 7.284, 2.431], [11.575, 0.063, 5.521], [3.185, 1.464, 5.322], [14.943, 1.114, 15.016], [13.605, 14.929, 11.027], [5.469, 4.575, 2.577], [11.972, 6.215, 1.163], [3.79, 9.159, 5.886], [14.646, 3.397, 6.296], [7.557, 15.056, 13.313], [12.217, 8.069, 13.969], [4.791, 15.007, 10.687], [12.153, 8.479, 8.424], [12.203, 11.042, 5.049], [7.705, 8.423, 9.907], [12.299, 11.295, 11.298], [9.449, 5.465, 7.476], [5.801, 7.443, 6.368], [9.025, 14.317, 2.407], [9.253, 3.038, 0.703], [3.514, 10.31, 0.684], [12.664, 3.243, 13.094], [8.01, 9.165, 6.13], [1.557, 1.908, 12.935], [0.172, 10.087, 10.075], [0.192, 3.635, 9.435], [3.732, 4.133, 0.438], [8.89, 13.341, 10.841], [6.482, 5.957, 9.62], [2.856, 5.546, 11.835], [0.259, 7.448, 9.252], [6.099, 11.549, 11.73], [8.842, 5.755, 12.804], [0.64, 14.84, 6.256], [10.57, 1.777, 2.839], [11.056, 2.423, 6.923], [8.968, 10.691, 13.908], [6.633, 12.173, 1.061], [7.327, 10.358, 3.657], [2.52, 13.129, 1.38], [3.47, 14.214, 13.941], [0.158, 5.319, 15.025], [14.895, 11.892, 13.651], [2.518, 1.739, 9.621], [2.466, 7.126, 3.089], [6.533, 7.082, 13.714], [12.128, 5.986, 7.205], [5.357, 1.2, 1.482], [9.119, 13.236, 6.468], [10.007, 7.811, 11.443], [0.987, 13.873, 10.114], [10.732, 10.697, 0.939], [3.443, 10.646, 11.662], [10.122, 11.203, 9.419], [14.301, 9.694, 1.465], [3.087, 8.175, 13.955], [6.099, 3.067, 12.806], [2.084, 1.098, 2.776], [2.2, 4.019, 5.985], [10.074, 1.594, 11.041]]}}, "structure_relaxed_by_dft": {"cubic_cell_side_angstrom": 15.312, "positions_angstrom": {"Ga": [[13.63, 7.818, 3.2], [1.756, 9.679, 2.504], [9.346, 2.719, 4.967], [14.374, 11.75, 3.4], [1.944, 12.9, 12.593], [9.634, 9.228, 2.424], [14.91, 0.267, 3.966], [13.834, 9.457, 6.688], [5.966, 13.387, 14.006], [7.714, 0.929, 0.666], [14.04, 14.485, 13.908], [5.01, 14.066, 2.26]], "Ge": [[10.669, 12.768, 12.912], [5.656, 5.624, 12.087], [14.838, 2.422, 11.801], [2.384, 6.614, 0.512], [7.623, 14.611, 4.695], [6.333, 2.199, 10.516]], "Te": [[3.902, 10.261, 8.658], [1.602, 11.699, 4.212], [9.02, 5.351, 4.728], [3.26, 12.866, 7.959], [13.415, 13.516, 7.114], [13.503, 14.01, 2.453], [7.004, 1.721, 5.33], [12.117, 4.409, 4.072], [5.308, 13.394, 4.767], [14.575, 2.973, 3.758], [7.185, 11.883, 7.629], [3.011, 7.07, 9.559], [14.498, 7.806, 13.483], [8.449, 1.802, 9.017], [11.484, 14.624, 14.495], [4.744, 3.441, 8.872], [15.075, 7.602, 5.367], [11.36, 8.603, 4.322], [11.554, 4.013, 10.804], [8.662, 7.047, 1.447], [0.174, 11.31, 7.717], [5.558, 14.471, 8.216], [5.951, 7.46, 2.246], [11.786, 0.026, 5.475], [3.063, 1.096, 5.331], [15.182, 1.146, 15.303], [13.955, 15.254, 11.267], [5.458, 4.764, 2.345], [12.46, 5.906, 1.787], [4.018, 9.183, 5.984], [14.922, 3.295, 6.645], [7.651, 15.31, 13.503], [11.894, 7.806, 14.215], [4.931, 15.251, 10.833], [12.29, 8.619, 8.638], [12.39, 11.166, 5.198], [7.692, 8.625, 9.927], [12.519, 11.575, 11.495], [9.546, 5.524, 7.487], [6.234, 7.703, 6.334], [8.946, 14.459, 2.288], [9.268, 3.022, 0.824], [3.54, 10.531, 0.765], [12.865, 3.491, 13.143], [8.337, 9.565, 6.179], [1.622, 2.014, 13.26], [0.216, 10.224, 10.29], [0.389, 3.738, 9.698], [3.698, 4.382, 0.204], [9.023, 13.546, 11.04], [6.487, 6.125, 9.643], [2.998, 5.957, 12.143], [0.278, 7.593, 9.522], [6.149, 11.775, 11.964], [9.096, 5.906, 12.749], [0.546, 14.883, 6.328], [10.596, 1.598, 2.828], [11.146, 2.332, 6.915], [9.139, 11.007, 14.123], [6.681, 12.455, 1.064], [7.79, 10.649, 3.656], [2.509, 13.233, 1.459], [3.453, 14.384, 14.225], [0.166, 5.612, 14.837], [15.104, 12.098, 13.869], [2.673, 1.823, 9.97], [2.557, 7.263, 3.054], [6.818, 7.031, 13.924], [12.215, 6.064, 7.567], [5.282, 1.223, 1.49], [9.214, 13.491, 6.51], [9.954, 8.224, 11.565], [1.063, 14.143, 10.377], [11.176, 10.426, 0.549], [3.499, 10.875, 11.796], [10.342, 11.421, 9.618], [14.52, 9.771, 1.608], [3.031, 8.464, 14.028], [6.235, 3.192, 12.913], [1.91, 0.892, 2.7], [2.263, 3.668, 6.137], [10.335, 1.433, 10.966]]}}, "run_times": ["melt and quench on a learned NEP in LAMMPS, and an anneal on PET-MAD-S 1.6, 6 runs (100 atoms): 1,139 to 2,509 s each on 4 vCPUs (AMD EPYC).", "r²SCAN+rVV10 relaxation in VASP, 6 runs (100 atoms): 1,147 to 2,853 s each on 16 vCPUs (AMD EPYC, Intel Xeon).", "r²SCAN response to a field in VASP (100 atoms): 8,005 s on 16 vCPUs (AMD EPYC).", "r²SCAN+rVV10 force constants in VASP (100 atoms): 906 s on 16 vCPUs (AMD EPYC).", "r²SCAN+rVV10 elastic constants in VASP, 6 runs (100 atoms): 1,324 to 3,988 s each on 16 vCPUs (AMD EPYC).", "HSE06 levels in VASP, 4 runs (100 atoms): 155 to 441 s each on 16 vCPUs (AMD EPYC, Intel Xeon).", "r²SCAN optical spectrum in VASP, 4 runs (100 atoms): 629 to 935 s each on 16 vCPUs (AMD EPYC).", "r²SCAN response to a field in VASP, with no result, 3 runs: 159 to 13,952 s each on 16 vCPUs (AMD EPYC)."]}